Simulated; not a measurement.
{"molecule": "HfMeCl2", "what": "The cross section and rate for the ionisation of dichloro(methyl)hafnium by electrons, with its polarisability, in the gas", "formula": "CH3Cl2Hf", "ligands": {"Me": "methyl"}, "about": "Each species is calculated as one molecule in vacuum, in its lowest form found. Molecules are chosen to fill series, and some have never been made.", "series": ["The ions of MMeCl2, in the gas", "The ions of HfCl2X, in the gas", "The ions of HfMeX2, in the gas", "The ions of HfMe₃₋ₙClₙ, in the gas", "The ions of HfMeClₙ, in the gas"], "method": {"structure": "The lowest form found of the neutral, a doublet, from starts that the learned potential OrbMol-v2 proposed. It was relaxed in ωB97X-D3(BJ), in PySCF.", "cross_section": "The binary-encounter-Bethe (BEB) model of Kim and Rudd (Phys. Rev. A 50, 3954), a formula with no fitted constant, on the binding and kinetic energies of Hartree–Fock orbitals from PySCF 2.15.1. Those are in def2-TZVP. The level with the largest share (100%) of the orbital that ωB97X-D3(BJ)'s ion lacks is moved to ωB97M-V's vertical ionisation energy, as is any that lies above that, and the others keep Hartree–Fock's energies, which are often too deep. The rates depend strongly on those levels, so they're rougher than the peak. It's the total over all the ions that a collision gives, but leaves out excitation followed by autoionisation. Orbitals of like energies are listed together. Atoms beyond Ne have that basis uncontracted, and SBKJC core potentials, after Huo and Kim (Chem. Phys. Lett. 319, 576). Ionisation from those cores is left out.", "on_G₀W₀'s_levels": "The same sum, on ωB97X-D3(BJ)'s orbitals in that basis, with their binding energies from PySCF's G₀W₀ (density-fitted, by analytic continuation), and with no level moved. Each estimates a band of the photoelectron spectrum, without spin–orbit coupling, though beyond about 20 eV a real band often breaks up into satellites. Levels that DFT puts deeper than 40 eV only keep DFT's energies, and are marked so. A level's make-up is Löwdin's, in the free atoms' orbitals. Each spin has levels of its own, which only roughly stand for the ion's multiplets.", "dipole_and_polarisability": "ωB97M-V without its VV10 term, in PySCF, with all electrons in x2c-TZVPPall and diffuse functions. The polarisability is the electronic part alone, from the dipole in small static fields."}, "checks_against_measurements": ["On 1 measured peak cross section of a transition metal's compound, BEB on Hartree–Fock's levels is off by 0.30 Å² (2.0%), but that is too few to judge. BEB on G₀W₀'s levels is off by 9.7%.", "The rates, and the cross sections away from the peak, aren't checked.", "On 23 measured first photoelectron bands of transition metals' compounds (mostly closed shells), G₀W₀ is off by a mean of 0.25 eV (2.6%) and at most 0.7 eV, which passes the limit of 5% that was set beforehand. Their deeper levels aren't checked.", "On 16 measured polarisabilities (of hydrides, halides, three metallocenes and OsO4), ωB97M-V is off by a mean of 0.31 Å³ (3.6%), which passes the limit of 6% that was set beforehand, as do its trends. It had no case like this one, so this counts as unchecked."], "vertical_ionisation_energy_eV": {"ωB97M-V": 7.64, "PBE0-D3(BJ)": 7.67, "r²SCAN-D4": 7.74, "B2GP-PLYP-D3(BJ)": 7.64, "CCSD(T)": 7.65}, "Hartree–Fock_orbitals_[binding_eV,kinetic_eV,electrons]": [[8.6, 26.2, 1, "moved to the ionisation energy"], [11.3, 30.5, 2], [12.8, 22.4, 5], [13.1, 22.1, 3], [13.6, 25.9, 2], [14.5, 23.8, 2], [15.0, 24.7, 4], [25.1, 33.0, 2], [29.1, 15.7, 4], [45.0, 43.8, 2], [46.0, 42.8, 4], [82.4, 33.1, 2], [304.8, 435.9, 2]], "BEB_cross_section_Å²": {"8 eV": 0.05, "10 eV": 0.341, "12 eV": 0.667, "15 eV": 2.12, "20 eV": 5.58, "30 eV": 9.78, "50 eV": 12.9, "70 eV": 13.4, "100 eV": 12.9, "200 eV": 10.0, "500 eV": 5.76, "1000 eV": 3.47}, "its_peak": {"eV": 69, "Å²": 13.4}, "BEB_rate_coefficient_for_Maxwellian_electrons_m³_per_s": {"kT = 2 eV": {"value": 4.9e-16, "with_the_methods'_highest_and_lowest_ionisation_energies": [4.7e-16, 4.9e-16]}, "kT = 3 eV": {"value": 3.3e-15, "with_the_methods'_highest_and_lowest_ionisation_energies": [3.3e-15, 3.3e-15]}, "kT = 5 eV": {"value": 2e-14, "with_the_methods'_highest_and_lowest_ionisation_energies": [2e-14, 2e-14]}, "kT = 10 eV": {"value": 1e-13, "with_the_methods'_highest_and_lowest_ionisation_energies": [9.9e-14, 1e-13]}}, "on_G₀W₀'s_levels": {"G₀W₀_levels_[binding_eV,kinetic_eV,electrons,make-up]": [[7.6, 26.2, 1, "68% Hf 5d, 28% Hf 6s"], [10.5, 30.9, 2, "66% C 2p"], [12.1, 22.9, 4, "96% Cl 3p"], [12.3, 22.4, 4, "85% Cl 3p"], [12.8, 26.2, 2, "85% Cl 3p"], [13.6, 23.9, 2, "81% Cl 3p"], [14.2, 25.2, 4, "56% C 2p, 36% H 1s"], [22.0, 33.8, 2, "51% C 2s, 40% H 1s"], [24.6, 15.7, 4, "90% Cl 3s"], [41.7, 43.3, 5, "98% Hf 5p", "DFT's"], [42.1, 42.8, 1, "97% Hf 5p", "DFT's"], [74.1, 33.6, 2, "98% Hf 5s", "DFT's"], [279.0, 435.5, 2, "99% C 1s", "DFT's"]], "BEB_cross_section_Å²": {"8 eV": 0.0537, "10 eV": 0.347, "12 eV": 0.782, "15 eV": 2.9, "20 eV": 6.66, "30 eV": 11.3, "50 eV": 14.5, "70 eV": 15.0, "100 eV": 14.3, "200 eV": 11.0, "500 eV": 6.27, "1000 eV": 3.76}, "its_peak": {"eV": 66, "Å²": 15.0}, "BEB_rate_coefficient_for_Maxwellian_electrons_m³_per_s": {"kT = 2 eV": 5.9e-16, "kT = 3 eV": 4.1e-15, "kT = 5 eV": 2.4e-14, "kT = 10 eV": 1.2e-13}, "agreement": "Its first level, at 7.62 eV, is within 1% of ωB97M-V's vertical ionisation energy without its spin–orbit shift. Its peak is 12% above that on Hartree–Fock's levels, and its rate at kT = 3 eV is 23% above theirs."}, "in_ωB97M-V": {"dipole_moment_D": 1.25, "mean_polarisability_Å³": 13.0}, "atoms_in_ωB97X-D3(BJ)_Å": "Hf 0.000 0.000 0.000; C 1.633 -1.424 -0.373; H 2.580 -1.083 0.064; H 1.797 -1.537 -1.454; H 1.417 -2.421 0.029; Cl -2.117 -0.949 0.327; Cl 0.648 2.247 0.142", "run_times": ["ωB97X-D3(BJ) relaxations of a neutral species, with its vibrations, and its single points in four functionals and with spin–orbit coupling, and its ions at that structure, its Hartree–Fock orbitals and its dipole in small fields, in PySCF (7 atoms): 636 s on 4 vCPUs (AMD EPYC).", "ωB97X-D3(BJ) single points of a neutral and its cation, with the neutral's Hartree–Fock orbitals and G0W0 levels, in PySCF (7 atoms): 43 s on 4 vCPUs (AMD EPYC)."]}